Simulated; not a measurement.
{"formula": "Pd5SbSe2", "space_group": "I4/mmm", "property": "optical response and colour of a metal", "method": {"name": "r²SCAN+rVV10", "program": "dft", "known_error": "In our tests on 21 metals, its reflectance near 633 nm missed the measured one by 4 percentage points in the median, but by 19 to 28 in copper, TiN and AuAl₂, and in an earlier test by 38 in VN."}, "notes": ["The spectrum is that of independent particles, without local fields or spin–orbit coupling. The free electrons' damping isn't calculated, but taken as 0.1 eV. The transitions between bands are smeared by 0.1 eV, and their lifetimes, which would smooth peaks and dips, are left out.", "A reflectance is a flat surface's at normal incidence, and the colour is that of its mirror reflection in daylight. They and ε are means over polarisations. The film is free-standing and has that mean ε, and the sunlight is AM1.5G. The sphere is far smaller than the wavelength, and a value for a range is a mean over photon energy. The dip is the lowest clear local minimum from 390 to 750 nm, and its place is only rough.", "Local fields would change ε most for light polarised perpendicular to its layers.", "The lowest plasmon is taken as the first energy at which ε₁ rises through zero with an ε₂ under 2, or under 5 if that zero is sharp. The strongest peak of energy loss can lie far higher. Over 8 eV ε₁ often grazes zero, so the plasmon can be many eV wide, and another zero could have counted. Its energy hasn't been tested against measurement."], "values": {"unscreened_plasma_energy_of_free_electrons_eV": 4.01, "least_unscreened_plasma_energy_over_polarisations_eV": 2.4, "polarisation_of_plasmon_and_onset": "across c", "lowest_plasmon_eV": 13.72, "interband_onset_eV": null, "reflectance_percent": {"450 nm": 57, "550 nm": 60, "633 nm": 56, "650 nm": 55}, "permittivity_at_633_nm": {"ε1": 2.3, "ε2": 26}, "dip_in_reflectance": {"wavelength_nm": 700, "reflectance_percent": 52}, "interband_ε2": {"0.5 eV": 40, "0.75 eV": 27, "1 eV": 16, "1.25 eV": 18, "1.5 eV": 21, "2 eV": 26, "3 eV": 8.2, "5 eV": 5.8}, "colour_CIELAB": {"L*": 81, "a*": -3, "b*": 2, "C*": 4}, "sunlight_absorbed_by_an_opaque_piece_percent": 43, "daylight_through_a_10_nm_film_percent": 20, "width_of_hyperbolic_range_eV": 0.0, "absorption_of_a_small_sphere_in_water_um2_per_um3": {"400 to 700 nm": 19, "700 to 1350 nm": 5.7}, "mean_interband_ε2_from_800_to_2500_nm": 23}, "structure": {"cell": {"a": 4.07, "c": 17.718}, "sites": [["Pd", "2a", 0, 0, 0], ["Pd", "8g", 0, 0.5, 0.1085], ["Sb", "2b", 0, 0, 0.5], ["Se", "4e", 0, 0, 0.1899]], "relaxed_in": "r²SCAN+rVV10", "starting_structure": "a calculated one from the Alexandria database"}, "ground_state": {"method": "r²SCAN+rVV10", "program": "dft", "energy_above_hull_meV_per_atom": 69, "magnetic_order": "none"}, "notes_on_the_results": {"notes": ["The free electrons' plasma energy is 4.01 eV (4.6 across c and 2.4 along c). The plasmon is given for light polarised across c, where the crystal conducts best. That polarisation's ε₁ first rises through zero at 1.18 eV, but with an ε₂ of 18 that is too damped to count as a plasmon. The lowest zero that is sharp, or has little loss, is the plasmon at 13.72 eV.", "Up to 8 eV, the mean ε₂ of the transitions between bands has local peaks of 26 at 2.0 eV and 6.9 at 5.4 eV. For light polarised across c, the ε₂ of the transitions between bands is already over 1 at 0.3 eV, the lowest energy that is looked at, so no onset is given. A clear window, in which it stays under 1 just above the plasmon, is looked for only where the plasmon lies under 5 eV.", "At 633 nm, by axis, ε is −0.81 + 20i across c and 8.5 + 38i along c. Depending on the polarisation, it reflects 54% across c and 61% along c, a contrast of 6 points by the unrounded values.", "Between 0.5 and 5 eV, a small sphere of it in water absorbs with its most prominent peak at 3.20 eV, where its cross-section for each volume is 63 μm² per μm³ and ε is −3.0 + 3.9i for the polarisation that absorbs most. The sphere's plasmon needs ε₁ near −3.5 and a small ε₂.", "From 0.44 eV to 1.18 eV, ε₁ is negative for one polarisation and positive for another, and that is the widest of several such stretches. But to count as hyperbolic it has to be larger in size than ε₂ in both, and no such range is 0.05 eV wide. Within that stretch it comes nearest at 0.98 eV, where ε is −14 + 19i across c and 12 + 17i along c."]}, "run_times": {"this_property": ["r²SCAN+rVV10 single point with independent-particle optics (8 atoms, 512 k-points, 141 bands, k·p interpolation between the k-points): 94 s on 4 vCPUs (AMD EPYC)."]}}